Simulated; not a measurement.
{"formula": "ScHf3Ga12", "space_group": "P4mm", "property": "Bader charges", "method": {"name": "r²SCAN, with Bader's analysis of the density", "program": "our DFT code", "known_error": "In our tests on over 100 crystals, our DFT code's and VASP's mean charges of an element differed by 0.01 e in the median, and by about 0.3 e at most, in perchlorates, where our DFT code's match a calculation with all the electrons."}, "notes": ["Sites are numbered by element in the order of the structure's list, and are given only where an element's atoms differ by 0.05 e or more.", "A Bader charge is not an oxidation state: in a salt it's usually smaller, and in an alloy it also counts how the atoms share the space.", "Our own script averages the atoms' charges, and gives any maximum of the density on a bond between two like atoms of a non-metal or metalloid to those atoms.", "Electrons between the atoms, as in an electride, count as an atom's unless the density has a maximum there.", "The values leave out spin–orbit coupling."], "structure": {"cell": {"a": 3.936, "c": 17.323}, "sites": [["Sc", "1a", 0, 0, 0], ["Hf", "1a", 0, 0, 0.2383], ["Hf", "1b", 0.5, 0.5, 0.5004], ["Hf", "1b", 0.5, 0.5, 0.7357], ["Ga", "1a", 0, 0, 0.4958], ["Ga", "1a", 0, 0, 0.7463], ["Ga", "1b", 0.5, 0.5, 0.2409], ["Ga", "1b", 0.5, 0.5, 0.9978], ["Ga", "2c", 0.5, 0, 0.1186], ["Ga", "2c", 0.5, 0, 0.3685], ["Ga", "2c", 0.5, 0, 0.6188], ["Ga", "2c", 0.5, 0, 0.8695]], "relaxed_in": "r²SCAN", "starting_structure": "a calculated one from the Materials Project"}, "values": {"mean_charges_e": {"Sc": 1.39, "Hf": 1.29, "Ga": -0.44}, "charges_of_unlike_sites_e": {"Ga1": -0.5, "Ga2": -0.5, "Ga3": -0.5, "Ga4": -0.49, "Ga5": -0.48, "Ga6": -0.34, "Ga7": -0.49, "Ga8": -0.35}, "mean_basin_volumes_Å3": {"Sc": 11.1, "Hf": 14.9, "Ga": 17.7}}, "ground_state": {"method": "r²SCAN", "program": "our DFT code", "energy_above_hull_meV_per_atom": 4, "magnetic_order": "none"}, "run_times": {"this_property": ["Our DFT code, r²SCAN single point with Bader charges (16 atoms, 324 k-points): 71 s on 4 vCPUs (AMD EPYC)."]}}